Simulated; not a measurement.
{"formula": "Ra2CrF6", "space_group": "Cmce", "property": "Bader charges", "method": {"name": "r²SCAN+U (U = 1 eV on Cr), with Bader's analysis of the density", "program": "our DFT code", "known_error": "In our tests on over 100 crystals, our DFT code's and VASP's mean charges of an element differed by 0.01 e in the median, and by about 0.3 e at most, in perchlorates, where our DFT code's match a calculation with all the electrons."}, "notes": ["A Bader charge is not an oxidation state: in a salt it's usually smaller, and in an alloy it also counts how the atoms share the space.", "Our own script averages the atoms' charges, and gives any maximum of the density on a bond between two like atoms of a non-metal or metalloid to those atoms.", "The values leave out spin–orbit coupling.", "The remaining notes are on the crystal's structure and ground state.", "Nearly all the compounds of Ra from which the hull is built are copies of like elements' compounds, so a missing competing phase is likelier than usual.", "In our tests on five chlorides and bromides, the gap in r²SCAN with a U was up to 1.5 eV too narrow. We have tested no fluoride, whose gap may be several eV too narrow.", "r²SCAN+U can choose the wrong magnetic order, or give one to a crystal that really has none."], "caution": "The crystal's structure or ground state is in some doubt; see the notes after the results.", "values": {"mean_charges_e": {"Ra": 1.76, "Cr": 1.56, "F": -0.85}, "mean_basin_volumes_Å3": {"Ra": 26.9, "Cr": 10.5, "F": 14.4}}, "structure": {"cell": {"a": 16.341, "b": 6.031, "c": 6.111}, "sites": [["Ra", "8d", 0.3492, 0, 0], ["Cr", "4a", 0, 0, 0], ["F", "8d", 0.1199, 0, 0], ["F", "8e", 0.25, 0.2482, 0.25], ["F", "8f", 0, 0.2132, 0.6613]], "relaxed_in": "r²SCAN+U (U = 1 eV on Cr)", "starting_structure": "a guess, made by putting other elements into another crystal's structure, with its cell estimated from like compounds, by learned potentials and a fit to DFT's volumes"}, "ground_state": {"method": "r²SCAN+U", "program": "our DFT code", "energy_above_hull_meV_per_atom": 23, "magnetic_order": "ferromagnetic", "kind_of_order_is_decided_in_this_method": false}, "notes_on_the_results": {"notes": ["The remaining notes are on the crystal's structure and ground state.", "The lowest calculated mixture of competing phases rests on the fitted energy of Cr, with which that metal's compounds are usually off by 0.1 eV for each of its atoms, and seldom by over 0.3. Alloys and other metal-rich compounds of Cr are left out in r²SCAN+U, and one of them might lower the mixture.", "The magnetic order is undecided, since the lowest states are too close to rank with confidence."]}, "run_times": {"this_property": ["Our DFT code, r²SCAN+U single point with Bader charges (18 atoms, 144 k-points, spin-polarised): 33 s on 16 vCPUs (Intel Xeon)."]}}